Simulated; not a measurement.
{"material": "amorphous La₀.₉Ca₀.₁O₁.₄₅ on Si", "family": "amorphous insulators on silicon, germanium and other cubic channels", "design": {"channel": "Si", "host": "La", "guest": "Ca", "share": 0.1, "nitrogen": 0}, "what": "one periodic stack of amorphous La₀.₉Ca₀.₁O₁.₄₅ and Si(001), with two interfaces", "formula": "Ca4La36O74Si88", "method": "A stack is periodic, with two abrupt interfaces on Si(001), and has no native oxide, interlayer, hydrogen or fixed charge. The insulator has just enough extra anions to take the electrons of the faces' cut bonds. The insulator was melted and quenched between the faces by the learned potential PET-MAD, with every mass set to 25 u, under restraints that keep the channel whole, its back bonds free of anions, the anions apart and the film unpolarised. Then r²SCAN relaxed it for up to about eight steps at one k-point, with the channel's inner planes held, and lined up the two sides by the potentials at their atoms. The insulator's edges are medians over 6 cells of the glass alone, which PET-MAD quenched and r²SCAN relaxed. They are from PBE0 with 1/ε∞ of exact exchange, in one snapshot of PET-MAD's zero-point and 300 K vibrations. The channel's edges are HSE06's at r²SCAN's lattice, with the valence edge raised as spin–orbit coupling raises r²SCAN's. The code is our DFT code, but for the channel's lattice and spin–orbit shift and the glass's ε∞, which are VASP's.", "check_against_measurements": {"summary": "This method failed its check, against internal photoemission from one group on 12 channels and photoemission from seven groups on silicon. Between channels, a change in the insulator's conduction edge over the channel's valence edge was 0.68 eV off (root mean square), where 0.5 was allowed and predicting no change gives 0.70. A change of insulator was 0.69 eV off for electrons, against 0.64, and 0.87 for holes, against 0.92. Without silica, both were about twice as far off as predicting no change. Against internal photoemission, the conduction edges of insulators other than silica lay 0.5 eV too low on silicon, on average, and 0.5 eV too high on germanium. Barriers for holes were 0.7 eV too high on average, and Al₂O₃'s and HfO₂'s on silicon 0.9 to 2.3 eV too high. Nine of the alloy channels weren't compared, SiGe among them. The channel's gap, which the barrier for electrons subtracts, is unchecked, as are the density, the permittivity and the bonds.", "properties": {}}, "caveats": ["The potential feels no long-range field, and it sets where the ions near the interface end up, and so the interface's dipole. Melting eight pairs again in r²SCAN moved their mean barriers by up to 0.7 eV, and the standard errors leave that out.", "A stack has a gap if r²SCAN gives it over 0.3 eV at its one k-point. The others are averaged in, and the mean is unsound if they are the majority.", "By our own rule, a cell is partly crystallised if its cations' strongest Bragg peak is over half a perfect crystal's. Glassy ones have 0.15 to 0.4 of it, and some lie between.", "The hybrid's gaps of these glasses can miss those of real films by about 2 eV either way. Silica's is 9.9 eV against a measured 8.9 (Afanas'ev and Stesmans, 2000)."], "against_photoemission": "This very pair wasn't compared. In the check's AlLaO₃ on Si, the insulator's conduction edge over the channel's valence edge is within 0.1 eV of one group's measured value, and the barrier for holes is 0.36 eV above what follows from that group's gap of the insulator. In the check's LaLuO₃ on Si, the insulator's conduction edge over the channel's valence edge is 0.12 eV below one group's measured value, and the barrier for holes is 0.21 eV above what follows from that group's gap of the insulator. In the check's LaScO₃ on Si, the insulator's conduction edge over the channel's valence edge is 0.18 eV below one group's measured value, and the barrier for holes is within 0.1 eV of what follows from that group's gap of the insulator. This design may miss by another amount.", "this_stack": {"electron_barrier_ev": 1.536, "hole_barrier_ev": 2.106, "r2scan_gap_at_one_k_point_ev": 1.248}, "mean_of_all_stacks": {"electron_barrier_ev": 1.437, "hole_barrier_ev": 2.209, "percent_with_a_gap": 100.0}, "partly_crystallised": false, "strongest_bragg_peak_of_the_cations": 0.449, "mean_atom_of_the_channel_faces": {"bonds_to_insulator_anions": 2.0, "bonds_to_insulator_cations": 0.0, "bonds_along_the_face": 0.0, "share_with_under_four_bonds": 0.0}, "largest_force_left_ev_angstrom": 0.218, "quench_ps": 14.1, "structure_from_learned_potential": {"lattice_angstrom": [[10.88, 0.0, 0.0], [0.0, 10.88, 0.0], [0.0, 0.0, 32.231]], "sites_fractional": [["Si", 0.0278, 0.0185, 0.4199], ["Si", 0.2327, 0.2315, 0.4219], ["Si", 0.9863, 0.4671, 0.4238], ["Si", 0.2714, 0.7698, 0.4235], ["Si", 0.4847, 0.9712, 0.4227], ["Si", 0.7736, 0.2623, 0.4225], ["Si", 0.5273, 0.5078, 0.4205], ["Si", 0.7239, 0.7209, 0.4183], ["Si", 0.1253, 0.3694, 0.3791], ["Si", 0.3793, 0.1218, 0.3821], ["Si", 0.132, 0.8733, 0.3791], ["Si", 0.3761, 0.6202, 0.3825], ["Si", 0.6333, 0.3691, 0.379], ["Si", 0.8785, 0.1216, 0.3799], ["Si", 0.6212, 0.8678, 0.3782], ["Si", 0.8794, 0.6164, 0.3813], ["Si", 0.9988, 0.248, 0.3368], ["Si", 0.2534, 0.0019, 0.3374], ["Si", 0.0004, 0.7484, 0.3387], ["Si", 0.2498, 0.4999, 0.3387], ["Si", 0.5005, 0.2481, 0.3385], ["Si", 0.7491, 0.9981, 0.3383], ["Si", 0.4951, 0.7452, 0.337], ["Si", 0.7523, 0.4991, 0.3371], ["Si", 0.125, 0.125, 0.2954], ["Si", 0.375, 0.375, 0.2954], ["Si", 0.125, 0.625, 0.2954], ["Si", 0.375, 0.875, 0.2954], ["Si", 0.625, 0.125, 0.2954], ["Si", 0.875, 0.375, 0.2954], ["Si", 0.625, 0.625, 0.2954], ["Si", 0.875, 0.875, 0.2954], ["Si", 0.0, 0.0, 0.2532], ["Si", 0.25, 0.25, 0.2532], ["Si", 0.0, 0.5, 0.2532], ["Si", 0.25, 0.75, 0.2532], ["Si", 0.5, 0.0, 0.2532], ["Si", 0.75, 0.25, 0.2532], ["Si", 0.5, 0.5, 0.2532], ["Si", 0.75, 0.75, 0.2532], ["Si", 0.125, 0.375, 0.211], ["Si", 0.375, 0.125, 0.211], ["Si", 0.125, 0.875, 0.211], ["Si", 0.375, 0.625, 0.211], ["Si", 0.625, 0.375, 0.211], ["Si", 0.875, 0.125, 0.211], ["Si", 0.625, 0.875, 0.211], ["Si", 0.875, 0.625, 0.211], ["Si", 0.0, 0.25, 0.1688], ["Si", 0.25, 0.0, 0.1688], ["Si", 0.0, 0.75, 0.1688], ["Si", 0.25, 0.5, 0.1688], ["Si", 0.5, 0.25, 0.1688], ["Si", 0.75, 0.0, 0.1688], ["Si", 0.5, 0.75, 0.1688], ["Si", 0.75, 0.5, 0.1688], ["Si", 0.125, 0.125, 0.1266], ["Si", 0.375, 0.375, 0.1266], ["Si", 0.125, 0.625, 0.1266], ["Si", 0.375, 0.875, 0.1266], ["Si", 0.625, 0.125, 0.1266], ["Si", 0.875, 0.375, 0.1266], ["Si", 0.625, 0.625, 0.1266], ["Si", 0.875, 0.875, 0.1266], ["Si", 0.0011, 0.9996, 0.0825], ["Si", 0.2531, 0.2483, 0.0826], ["Si", 0.9991, 0.5024, 0.0852], ["Si", 0.2501, 0.7488, 0.0853], ["Si", 0.5034, 0.9994, 0.0835], ["Si", 0.7499, 0.2504, 0.084], ["Si", 0.5002, 0.4991, 0.0825], ["Si", 0.7498, 0.7513, 0.0823], ["Si", 0.1263, 0.3819, 0.0432], ["Si", 0.3849, 0.125, 0.0396], ["Si", 0.1333, 0.874, 0.0416], ["Si", 0.3683, 0.6234, 0.0415], ["Si", 0.628, 0.374, 0.0398], ["Si", 0.8754, 0.1283, 0.0404], ["Si", 0.6256, 0.8768, 0.038], ["Si", 0.8794, 0.6262, 0.0407], ["Si", 0.987, 0.2771, 0.0019], ["Si", 0.2819, 0.9749, 0.9997], ["Si", 0.0232, 0.7373, 0.9992], ["Si", 0.2257, 0.5199, 0.9972], ["Si", 0.5241, 0.2359, 0.9949], ["Si", 0.7313, 0.0303, 0.996], ["Si", 0.4758, 0.7596, 0.9993], ["Si", 0.7753, 0.4782, 0.999], ["La", 0.985, 0.8184, 0.8502], ["La", 0.2888, 0.2616, 0.7248], ["O", 0.7226, 0.2079, 0.4658], ["O", 0.2076, 0.723, 0.4658], ["La", 0.7452, 0.752, 0.9448], ["O", 0.3045, 0.2266, 0.6407], ["O", 0.0202, 0.6707, 0.7327], ["O", 0.1459, 0.6828, 0.8189], ["La", 0.1539, 0.6105, 0.9014], ["La", 0.286, 0.5095, 0.4958], ["La", 0.0732, 0.2071, 0.8289], ["O", 0.443, 0.8051, 0.8173], ["La", 0.1531, 0.1271, 0.521], ["Ca", 0.9583, 0.9472, 0.5807], ["La", 0.3584, 0.6073, 0.8084], ["O", 0.5555, 0.0358, 0.6423], ["O", 0.4263, 0.6606, 0.5162], ["O", 0.4842, 0.4426, 0.4634], ["La", 0.8691, 0.3169, 0.5267], ["O", 0.3132, 0.7081, 0.7393], ["O", 0.506, 0.3312, 0.7394], ["O", 0.3522, 0.4702, 0.6746], ["O", 0.4646, 0.0529, 0.882], ["O", 0.6274, 0.1317, 0.9795], ["La", 0.0934, 0.2859, 0.6184], ["O", 0.8818, 0.3758, 0.9834], ["O", 0.8936, 0.1821, 0.8856], ["O", 0.7609, 0.5089, 0.7007], ["O", 0.9606, 0.8039, 0.9601], ["O", 0.8119, 0.9556, 0.6283], ["O", 0.5878, 0.5507, 0.6053], ["O", 0.9361, 0.6317, 0.8879], ["La", 0.9213, 0.3459, 0.7169], ["O", 0.8665, 0.0973, 0.541], ["O", 0.4032, 0.8581, 0.6008], ["O", 0.3762, 0.8724, 0.4374], ["O", 0.5451, 0.0138, 0.4662], ["O", 0.5324, 0.6844, 0.9608], ["O", 0.6295, 0.2811, 0.547], ["La", 0.5396, 0.5283, 0.7087], ["O", 0.7324, 0.5273, 0.9535], ["La", 0.3115, 0.0126, 0.6438], ["La", 0.3817, 0.8669, 0.8925], ["La", 0.17, 0.5776, 0.6917], ["O", 0.1711, 0.144, 0.8845], ["O", 0.1226, 0.6285, 0.9818], ["O", 0.5692, 0.588, 0.7791], ["La", 0.5083, 0.4829, 0.91], ["O", 0.1291, 0.1248, 0.4355], ["O", 0.3982, 0.405, 0.5433], ["La", 0.9852, 0.7365, 0.4784], ["La", 0.9507, 0.0301, 0.679], ["O", 0.6273, 0.3063, 0.6444], ["O", 0.882, 0.3474, 0.7889], ["La", 0.6073, 0.8415, 0.6258], ["O", 0.7941, 0.9246, 0.8477], ["O", 0.0664, 0.209, 0.6877], ["O", 0.1297, 0.4298, 0.7418], ["La", 0.8055, 0.0403, 0.7836], ["La", 0.8018, 0.7219, 0.7313], ["Ca", 0.4161, 0.1885, 0.8327], ["La", 0.4435, 0.3721, 0.6159], ["O", 0.1578, 0.8328, 0.8942], ["O", 0.6706, 0.8758, 0.7691], ["O", 0.9812, 0.9619, 0.4633], ["O", 0.6395, 0.1633, 0.8196], ["O", 0.3544, 0.0853, 0.5266], ["O", 0.0707, 0.4228, 0.8609], ["O", 0.3789, 0.867, 0.9805], ["La", 0.0074, 0.5323, 0.799], ["O", 0.2522, 0.2013, 0.7899], ["O", 0.6258, 0.932, 0.5514], ["O", 0.6152, 0.8299, 0.8964], ["O", 0.3668, 0.6305, 0.8813], ["O", 0.8797, 0.3649, 0.438], ["O", 0.9103, 0.9055, 0.7324], ["La", 0.7609, 0.9767, 0.4967], ["O", 0.4696, 0.2951, 0.9526], ["O", 0.8526, 0.6883, 0.8005], ["O", 0.0565, 0.2332, 0.9603], ["O", 0.697, 0.4583, 0.87], ["La", 0.0305, 0.0431, 0.9266], ["O", 0.0456, 0.5169, 0.4664], ["La", 0.5913, 0.5346, 0.5348], ["O", 0.1446, 0.9198, 0.6851], ["La", 0.7007, 0.138, 0.599], ["O", 0.8013, 0.1562, 0.717], ["O", 0.921, 0.8181, 0.5326], ["O", 0.2296, 0.0404, 0.9588], ["La", 0.6475, 0.3768, 0.805], ["O", 0.8736, 0.2797, 0.6039], ["La", 0.7852, 0.4633, 0.6259], ["La", 0.6579, 0.7519, 0.8296], ["O", 0.125, 0.0673, 0.5913], ["O", 0.2764, 0.285, 0.4665], ["La", 0.6764, 0.0641, 0.8876], ["O", 0.786, 0.9806, 0.952], ["O", 0.5922, 0.7509, 0.6929], ["O", 0.7764, 0.7823, 0.4601], ["O", 0.2657, 0.4638, 0.9523], ["Ca", 0.262, 0.2429, 0.9382], ["La", 0.47, 0.8625, 0.7429], ["La", 0.8809, 0.406, 0.9005], ["O", 0.7996, 0.4968, 0.5506], ["Ca", 0.5885, 0.1703, 0.6994], ["O", 0.4565, 0.3937, 0.846], ["La", 0.4286, 0.8769, 0.5305], ["La", 0.4913, 0.227, 0.4976], ["O", 0.4007, 0.054, 0.7145], ["La", 0.1202, 0.8504, 0.7517], ["O", 0.0866, 0.3079, 0.5423], ["O", 0.0216, 0.9922, 0.8043], ["O", 0.6275, 0.614, 0.4346], ["O", 0.0156, 0.4628, 0.6538]]}, "structure_after_r2scan": {"lattice_angstrom": [[10.88, 0.0, 0.0], [0.0, 10.88, 0.0], [0.0, 0.0, 32.231]], "sites_fractional": [["Si", 0.0197, 0.0216, 0.4211], ["Si", 0.222, 0.2358, 0.4218], ["Si", 0.9792, 0.4737, 0.4241], ["Si", 0.2656, 0.7746, 0.4222], ["Si", 0.4739, 0.9793, 0.4216], ["Si", 0.7685, 0.2692, 0.4221], ["Si", 0.5223, 0.514, 0.4212], ["Si", 0.7193, 0.7267, 0.4222], ["Si", 0.1182, 0.3743, 0.3792], ["Si", 0.3714, 0.1284, 0.3815], ["Si", 0.1253, 0.8781, 0.3792], ["Si", 0.3731, 0.6244, 0.3823], ["Si", 0.628, 0.375, 0.3792], ["Si", 0.8739, 0.1257, 0.3803], ["Si", 0.6183, 0.8724, 0.3801], ["Si", 0.8728, 0.6231, 0.3826], ["Si", 0.9975, 0.2482, 0.3366], ["Si", 0.2509, 0.0023, 0.3372], ["Si", 0.9984, 0.7486, 0.3389], ["Si", 0.249, 0.5, 0.3386], ["Si", 0.4997, 0.2494, 0.3383], ["Si", 0.7481, 0.9982, 0.3385], ["Si", 0.4963, 0.7471, 0.3374], ["Si", 0.7517, 0.501, 0.3373], ["Si", 0.125, 0.125, 0.2954], ["Si", 0.375, 0.375, 0.2954], ["Si", 0.125, 0.625, 0.2954], ["Si", 0.375, 0.875, 0.2954], ["Si", 0.625, 0.125, 0.2954], ["Si", 0.875, 0.375, 0.2954], ["Si", 0.625, 0.625, 0.2954], ["Si", 0.875, 0.875, 0.2954], ["Si", 0.0, 0.0, 0.2532], ["Si", 0.25, 0.25, 0.2532], ["Si", 0.0, 0.5, 0.2532], ["Si", 0.25, 0.75, 0.2532], ["Si", 0.5, 0.0, 0.2532], ["Si", 0.75, 0.25, 0.2532], ["Si", 0.5, 0.5, 0.2532], ["Si", 0.75, 0.75, 0.2532], ["Si", 0.125, 0.375, 0.211], ["Si", 0.375, 0.125, 0.211], ["Si", 0.125, 0.875, 0.211], ["Si", 0.375, 0.625, 0.211], ["Si", 0.625, 0.375, 0.211], ["Si", 0.875, 0.125, 0.211], ["Si", 0.625, 0.875, 0.211], ["Si", 0.875, 0.625, 0.211], ["Si", 0.0, 0.25, 0.1688], ["Si", 0.25, 0.0, 0.1688], ["Si", 0.0, 0.75, 0.1688], ["Si", 0.25, 0.5, 0.1688], ["Si", 0.5, 0.25, 0.1688], ["Si", 0.75, 0.0, 0.1688], ["Si", 0.5, 0.75, 0.1688], ["Si", 0.75, 0.5, 0.1688], ["Si", 0.125, 0.125, 0.1266], ["Si", 0.375, 0.375, 0.1266], ["Si", 0.125, 0.625, 0.1266], ["Si", 0.375, 0.875, 0.1266], ["Si", 0.625, 0.125, 0.1266], ["Si", 0.875, 0.375, 0.1266], ["Si", 0.625, 0.625, 0.1266], ["Si", 0.875, 0.875, 0.1266], ["Si", 0.0005, 0.9998, 0.0832], ["Si", 0.2533, 0.2479, 0.083], ["Si", 0.0016, 0.4999, 0.0867], ["Si", 0.2521, 0.747, 0.0854], ["Si", 0.5019, 0.9996, 0.0832], ["Si", 0.7503, 0.2489, 0.0844], ["Si", 0.5002, 0.4988, 0.0828], ["Si", 0.7486, 0.7518, 0.0832], ["Si", 0.1271, 0.3811, 0.0441], ["Si", 0.381, 0.125, 0.039], ["Si", 0.1325, 0.874, 0.0433], ["Si", 0.3687, 0.6207, 0.041], ["Si", 0.6296, 0.3745, 0.0409], ["Si", 0.8741, 0.1257, 0.0407], ["Si", 0.6243, 0.8749, 0.0384], ["Si", 0.8794, 0.6232, 0.0446], ["Si", 0.9894, 0.2737, 0.0035], ["Si", 0.2784, 0.9706, 0.9995], ["Si", 0.0187, 0.7348, 0.004], ["Si", 0.2213, 0.5193, 0.9968], ["Si", 0.5235, 0.239, 0.9963], ["Si", 0.7281, 0.0272, 0.9964], ["Si", 0.4777, 0.7569, 0.9991], ["Si", 0.7816, 0.478, 0.0016], ["La", 0.9501, 0.8498, 0.8412], ["La", 0.2501, 0.2786, 0.7242], ["O", 0.7145, 0.214, 0.4651], ["O", 0.2014, 0.7284, 0.4645], ["La", 0.7442, 0.7526, 0.9368], ["O", 0.2741, 0.2457, 0.6406], ["O", 0.9846, 0.6991, 0.7336], ["O", 0.1044, 0.6882, 0.8249], ["La", 0.1039, 0.6412, 0.9013], ["La", 0.2703, 0.5193, 0.4935], ["La", 0.0442, 0.2305, 0.8298], ["O", 0.3999, 0.8349, 0.8184], ["La", 0.1224, 0.1314, 0.5226], ["Ca", 0.9367, 0.9513, 0.5825], ["La", 0.3154, 0.6378, 0.81], ["O", 0.5234, 0.0472, 0.6429], ["O", 0.4117, 0.6715, 0.5158], ["O", 0.4738, 0.449, 0.4636], ["La", 0.8425, 0.3232, 0.527], ["O", 0.2655, 0.7374, 0.7409], ["O", 0.4699, 0.3479, 0.7405], ["O", 0.3142, 0.4914, 0.6762], ["O", 0.4198, 0.0925, 0.8897], ["O", 0.6244, 0.1316, 0.9814], ["La", 0.0615, 0.3017, 0.619], ["O", 0.8851, 0.3735, 0.9853], ["O", 0.85, 0.1986, 0.8909], ["O", 0.7269, 0.5296, 0.7017], ["O", 0.9515, 0.8002, 0.9658], ["O", 0.778, 0.9593, 0.6272], ["O", 0.5631, 0.5725, 0.6054], ["O", 0.8829, 0.6852, 0.8893], ["La", 0.8819, 0.364, 0.7178], ["O", 0.8496, 0.0988, 0.5396], ["O", 0.3762, 0.8742, 0.5979], ["O", 0.3695, 0.8774, 0.4369], ["O", 0.5264, 0.0286, 0.4657], ["O", 0.5311, 0.6828, 0.96], ["O", 0.6114, 0.2881, 0.5455], ["La", 0.5058, 0.5453, 0.7095], ["O", 0.7408, 0.5345, 0.9574], ["La", 0.2771, 0.0298, 0.6399], ["La", 0.3481, 0.8941, 0.8931], ["La", 0.1281, 0.5947, 0.6935], ["O", 0.1412, 0.1516, 0.8838], ["O", 0.1168, 0.6287, 0.9846], ["O", 0.5234, 0.6099, 0.7798], ["La", 0.4615, 0.5024, 0.9112], ["O", 0.1225, 0.1267, 0.4363], ["O", 0.3763, 0.4167, 0.5433], ["La", 0.9831, 0.7419, 0.4826], ["La", 0.9064, 0.0558, 0.6768], ["O", 0.5882, 0.3235, 0.6437], ["O", 0.8406, 0.3613, 0.7906], ["La", 0.5725, 0.8479, 0.6246], ["O", 0.7598, 0.9462, 0.8472], ["O", 0.0315, 0.2281, 0.6897], ["O", 0.087, 0.4509, 0.7444], ["La", 0.7639, 0.0728, 0.7835], ["La", 0.7653, 0.7495, 0.7297], ["Ca", 0.3841, 0.2049, 0.8319], ["La", 0.4086, 0.3972, 0.6164], ["O", 0.1063, 0.8631, 0.8926], ["O", 0.6315, 0.9014, 0.7688], ["O", 0.969, 0.9693, 0.4649], ["O", 0.6027, 0.1855, 0.8234], ["O", 0.3265, 0.0937, 0.5272], ["O", 0.015, 0.4528, 0.8648], ["O", 0.378, 0.864, 0.9826], ["La", 0.962, 0.5511, 0.7986], ["O", 0.2183, 0.224, 0.7904], ["O", 0.6057, 0.9453, 0.5485], ["O", 0.5716, 0.8613, 0.8957], ["O", 0.3203, 0.6585, 0.8839], ["O", 0.873, 0.3714, 0.4392], ["O", 0.8747, 0.9336, 0.7319], ["La", 0.7379, 0.9963, 0.4926], ["O", 0.4704, 0.3018, 0.9547], ["O", 0.8088, 0.7068, 0.7987], ["O", 0.0663, 0.2201, 0.9652], ["O", 0.654, 0.4928, 0.8715], ["La", 0.0123, 0.042, 0.9276], ["O", 0.0401, 0.5239, 0.4665], ["La", 0.5718, 0.5445, 0.5341], ["O", 0.1026, 0.9417, 0.6801], ["La", 0.6671, 0.1441, 0.5985], ["O", 0.7589, 0.1782, 0.7157], ["O", 0.9843, 0.8017, 0.5427], ["O", 0.2257, 0.0221, 0.9562], ["La", 0.6028, 0.4024, 0.8073], ["O", 0.8415, 0.2796, 0.6082], ["La", 0.7534, 0.4735, 0.6261], ["La", 0.619, 0.7769, 0.8297], ["O", 0.095, 0.0841, 0.5937], ["O", 0.2623, 0.2958, 0.4658], ["La", 0.6436, 0.0787, 0.8911], ["O", 0.7783, 0.9794, 0.9517], ["O", 0.5534, 0.7673, 0.6931], ["O", 0.7684, 0.7872, 0.465], ["O", 0.2598, 0.4653, 0.952], ["Ca", 0.2726, 0.2188, 0.9336], ["La", 0.433, 0.8837, 0.7418], ["La", 0.8349, 0.4081, 0.8998], ["O", 0.7778, 0.5042, 0.5523], ["Ca", 0.5482, 0.19, 0.6976], ["O", 0.4151, 0.4104, 0.848], ["La", 0.4075, 0.8869, 0.5277], ["La", 0.4651, 0.2356, 0.4981], ["O", 0.3541, 0.0703, 0.7144], ["La", 0.0874, 0.8849, 0.7455], ["O", 0.0555, 0.3136, 0.5435], ["O", 0.9816, 0.0348, 0.8026], ["O", 0.624, 0.6169, 0.4374], ["O", 0.9775, 0.478, 0.6549]]}, "definitions": "The barrier for holes is the channel's valence edge less the insulator's, and that for electrons is the insulator's conduction edge less the channel's. By our own rule, the glass's valence edge passes over one filled level for every 20 anions, which in oxides usually puts it 0.2 to 0.7 eV under the highest, and with nitrogen can put it further. Its conduction edge passes over up to as many empty levels that are spread over fewer than ten atoms.", "run_times": ["r²SCAN and HSE06 on the channel's crystal in our DFT code (8 atoms): 26 s on 16 vCPUs (Intel Xeon).", "melt, quench and vibrations of the glass with PET-MAD, 6 runs (93 atoms): 1,670 to 1,795 s each on 4 vCPUs (AMD EPYC).", "r²SCAN relaxation of the glass in our DFT code, 6 runs (93 atoms): 299 to 1,258 s each on 16 vCPUs (AMD EPYC, Intel Xeon).", "levels of the glass in our DFT code, once with HSE06 and twice with dielectric-dependent PBE0, 6 runs (93 atoms): 325 to 815 s each on 16 vCPUs (AMD EPYC, Intel Xeon).", "melt and quench of the insulator on the channel with PET-MAD, 10 runs (202 atoms): 505 to 1,480 s each on 16 vCPUs (AMD EPYC, Intel Xeon).", "r²SCAN relaxation of the stack in our DFT code, 10 runs (202 atoms): 169 to 538 s each on 16 vCPUs (AMD EPYC, Intel Xeon)."]}